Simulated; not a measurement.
{"formula": "Rb3PaU2As6", "space_group": "C2/m", "property": "refractive index and optical absorption", "method": {"name": "r²SCAN+rVV10 by independent particles, moved to HSE06's gap, without excitons, local fields, phonons or spin–orbit coupling", "program": "dft", "known_error": "We have no test on magnets, and in our tests on 54 other crystals with direct gaps over 1.2 eV, it missed the refractive index measured below the gap by 3% on average."}, "notes": ["Spin–orbit coupling, which is left out, splits a partly filled f shell, and may change the gap and this spectrum markedly.", "The onsets share the error of HSE06's gap. We have no test on such magnets, and in our tests on four magnetic dioxides of actinides HSE06 missed the measured gap by 0.3 eV on average.", "Coordinates of k are in the reciprocal axes of the conventional cell.", "The remaining notes are on the crystal's structure and ground state.", "Few compounds of Pa have been made, so a missing competing phase is likelier than usual.", "A partly filled 5f shell has several states in r²SCAN, and a calculation can end in one that is up to 0.1 eV per atom above the lowest, with another gap and another ranking of the magnetic orders.", "The ground state's moments on uranium are the spins alone, without the orbital moments that spin–orbit coupling brings. The real moments on uranium, and their order, may be quite different, or they may vanish.", "With spin–orbit coupling a gap in r²SCAN+rVV10 is usually too narrow, so it needn't be nearer the real one than the gap without.", "r²SCAN+rVV10 can choose the wrong magnetic order, or give one to a crystal that really has none."], "caution": "The crystal's structure or ground state is in some doubt; see the notes after the results.", "values": {"refractive_index_at_long_wavelengths": 3.15, "electronic_permittivity": 9.94, "refractive_index_at_589_nm": 3.47, "refractive_index_at_589_nm_by_polarisation": {"at 29° from c": 2.96, "at 12° from a": 3.76, "along b": 3.8}, "birefringence_at_long_wavelengths": 0.818, "birefringence_at_589_nm": 0.843, "abbe_number": null, "onset_of_direct_absorption_at_1_per_μm_eV": 1.48, "onset_above_band_gap_eV": 0.35, "onset_of_direct_absorption_at_10_per_μm_eV": 1.6, "direct_absorption_at_589_nm_per_μm": 36, "efficiency_of_an_ideal_solar_cell_0.5_μm_thick_by_direct_absorption_percent": 23.2}, "structure": {"cell": {"a": 7.385, "b": 12.792, "c": 8.232, "beta": 107.4}, "sites": [["Rb", "2a", 0, 0, 0], ["Rb", "4g", 0, 0.3335, 0], ["Pa", "2d", 0, 0.5, 0.5], ["U", "4h", 0, 0.1667, 0.5], ["As", "4i", 0.2251, 0, 0.68], ["As", "8j", 0.2274, 0.3326, 0.68]], "relaxed_in": "r²SCAN+rVV10", "starting_structure": "a calculated one from the Alexandria database"}, "ground_state": {"method": "r²SCAN+rVV10", "program": "dft", "energy_above_hull_meV_per_atom": 32, "magnetic_order": "antiferromagnetic"}, "notes_on_the_results": {"notes": ["Every transition is moved up by 0.54 eV, which makes the least direct gap 1.42 eV, as in HSE06. The band gap in HSE06 is 1.13 eV, and without phonons nothing is absorbed between the two.", "The transition across r²SCAN+rVV10's least direct gap, at the zone-boundary point k = (0.5, 0.5, −0.5), is weak: its Kane energy 2|p|²/m is 0.01 eV, as a mean over polarisations. The first transition at that point whose mean Kane energy is 1 eV or more lies 1.28 eV higher.", "The polarisations' onsets lie close together: their spread, from where one reaches 1 per μm to where all do, is 0.02 eV.", "Up to 8 eV, the mean ε₂, smoothed by 0.1 eV, has peaks of 9.1 at 2.1 eV, 12 at 2.9 eV and 7.1 at 6.1 eV.", "Light of 589 nm lies above the direct gap, so the index there is the real part of a complex one, which we haven't tested and which can change fast with the wavelength. The mean index doesn't rise from 656 nm to 486, where it is 3.84 and 3.49, so it has no Abbe number.", "Sunlight (AM1.5G) offers 43.2 mA/cm² above the band gap of 1.13 eV, of which a film 500 nm thick on a mirror, with no reflection at its front, absorbs 30.3 by direct transitions. With only the radiative loss of a perfect absorber with that gap, a film's efficiency would be 23.2%.", "In a magnet one shift for all transitions is crude, and those within an ion's own shell, which colour many such crystals, are missing. With Pa and uranium, spin–orbit coupling could lower the edge by anything from almost nothing to about 1.2 eV, and no value from this spectrum is corrected for that. If p, d or f levels of Pa and uranium form a band edge, spin–orbit coupling mixes them, which can brighten a weak or forbidden transition, though not one that parity forbids. r²SCAN+rVV10 misplaces the f levels of Pa and uranium, so the transitions from or to them are unreliable.", "The remaining notes are on the crystal's structure and ground state.", "At its size, the gap in r²SCAN+rVV10 is typically 20 to 40% too narrow, by our tests, and can be under half the real one."]}, "run_times": {"this_property": ["HSE06 single point with band energies, 2 runs (12 atoms, 3×3×3 k-mesh, bands at 11 k-points, spin-polarised): 12 to 13 min each on 16 vCPUs (Intel Xeon).", "PBEsol+U single point, 2 runs (12 atoms, 8 k-points, spin-polarised): 48 to 57 s each on 4 vCPUs (Intel Xeon).", "PBEsol+U search for the lowest filling of the orbitals (12 atoms, 8 k-points, spin-polarised, light settings): 58 s on 4 vCPUs (Intel Xeon).", "r²SCAN+rVV10 single point with independent-particle optics, 2 runs (12 atoms, 5×5×5 k-mesh, spin-polarised): 3.5 min (1 k-point for the optics, 56 empty bands) and 37 min (101 empty bands, k·p interpolation between the k-points) on 16 vCPUs (Intel Xeon).", "Together these used 17 vCPU-hours."]}}